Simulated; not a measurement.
{"formula": "Bi3O4Br", "space_group": "Pnna", "property": "electric field gradients and quadrupole couplings", "method": {"name": "r²SCAN", "program": "dft", "known_error": "In our tests on 74 crystals, 83 quadrupole couplings of various elements lay typically 10% from the measured ones, and within 25% four times in five, though small ones can be far off."}, "notes": ["The gradients are for atoms at rest. Vzz is the tensor's principal value of largest size. A coupling is the size of eQVzz/h, for the isotope's tabulated quadrupole moment Q (Stone, IAEA, INDC(NDS)-0833, 2021, and for Bi arXiv:2503.19488). A site's number counts its element's sites in the structure's order. The gradients are calculated with harder PAW data than usual, which can change the gradients at elements other than Bi by about a tenth.", "Spin–orbit coupling is left out, which can move the gradients at and beside Bi. In our tests it moved some heavy elements' by next to nothing, and Bi's in Bi₂Se₃ by over half.", "The remaining notes are on the crystal's structure and ground state.", "With spin–orbit coupling a gap in r²SCAN is usually too narrow, so it needn't be nearer the real one than the gap without."], "caution": "Some of these results are doubtful; see the notes after them.", "structure": {"cell": {"a": 5.755, "b": 19.218, "c": 5.743}, "sites": [["Bi", "4c", 0.25, 0, 0.2012], ["Bi", "8e", 0.1979, 0.1412, 0.7039], ["O", "8e", 0.0222, 0.59, 0.961], ["O", "8e", 0.0769, 0.0629, 0.9306], ["Br", "4d", 0.2203, 0.25, 0.25]], "relaxed_in": "r²SCAN", "starting_structure": "a measured one from the Crystallography Open Database"}, "values": {"sites": {"Bi1": {"Vzz_1e21_V_per_m2": -30.3, "asymmetry": 0.3, "Vzz_axis": "along c", "isotope": "209Bi", "quadrupole_coupling_size_MHz": 310, "highest_NQR_line_MHz": 51.2}, "Bi2": {"Vzz_1e21_V_per_m2": -48.3, "asymmetry": 0.6, "Vzz_axis": "at 59° to its shortest bond (to O)", "isotope": "209Bi", "quadrupole_coupling_size_MHz": 493, "highest_NQR_line_MHz": 79.7}, "O1": {"Vzz_1e21_V_per_m2": 7.27, "asymmetry": 0.93, "isotope": "17O", "quadrupole_coupling_size_MHz": 4.5, "highest_NQR_line_MHz": 1.2}, "O2": {"Vzz_1e21_V_per_m2": -6.66, "asymmetry": 0.83, "isotope": "17O", "quadrupole_coupling_size_MHz": 4.12, "highest_NQR_line_MHz": 1.12}, "Br": {"Vzz_1e21_V_per_m2": 5.37, "asymmetry": 0.34, "isotope": "79Br", "quadrupole_coupling_size_MHz": 40.1, "highest_NQR_line_MHz": 20.4}}}, "ground_state": {"method": "r²SCAN", "program": "dft", "energy_above_hull_meV_per_atom": 4, "magnetic_order": "none"}, "notes_on_the_results": {"notes": ["By Löwdin's projections, Bi1's p orbital along the axis of Vzz holds 0.59 electrons, and the two across it 0.50 each on average; Bi2's p orbital along the axis of Vzz holds 0.72 electrons, and the two across it 0.54 each on average. These counts move charge from anions to cations, so they compare only between sites with like neighbours, and to about 0.03 electron. In our tests an imbalance of under 0.2 electron followed the gradient poorly.", "Where the asymmetry is near 1, Vzz's sign and axis say little.", "The remaining notes are on the crystal's structure and ground state.", "The ground state's band edges weren't searched for again with spin–orbit coupling, so its gap with that may be too wide.", "Without spin–orbit coupling, a wide gap in r²SCAN of an oxide of Bi is typically within about 10% of the measured edge of absorption."]}, "run_times": {"this_property": ["r²SCAN single point with electric field gradients (32 atoms, 80 k-points, 800 eV cutoff): 46 s on 16 vCPUs (AMD EPYC).", "r²SCAN single point (32 atoms, 80 k-points): 29 s on 16 vCPUs (AMD EPYC).", "Together these used 20 vCPU-minutes."]}}